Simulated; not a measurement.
{"material": "amorphous SiO₂/largely crystalline HfO₂ with an oxide layer of 75% Pr and 25% Sr", "family": "dipole layers between amorphous silica and largely crystalline hafnia", "design": {"dopant": "Sr", "codopant": "Pr", "share": 75}, "added_cations_1e14_per_cm2": {"Pr": 5.44, "Sr": 1.81}, "method": "Learned potentials made this structure. NEP89 quenched the two films, and PET-MAD relaxed them, and then, with every mass set to 25 u, melted the middle of the stack at 5000 K, held it at 3200 K for 4.5 ps, cooled it to 1400 K in 9 ps and then to 100 K, and relaxed it. r²SCAN in our DFT code at 500 eV (PAW, Γ point, dipole correction) then relaxed it for up to 12 steps, towards 0.12 eV/Å. Atoms tagged 0 stayed where the potentials put them, and those tagged 2 moved as one body. The undoped stacks' and crystalline oxides' values were calculated beforehand in our DFT code, with the same PAW files. A threshold shift is the vacuum step of a blank, which is the same stack with a layer of HfO₂, less this stack's. The learned potential is poor for open 4f shells, so it melted La in place of Pr, and only the DFT relaxation tells the two apart. There Pr is trivalent, with its 4f electrons held in the core, so their levels are left out of the gap.", "check_against_measurements": "This method missed its check: for six elements, differences between mean shifts were 0.32 V off, where 0.25 was allowed and predicting no change gives 0.44. That supports a large change's direction, and not its size. The other quantities are unchecked. No measured shift was compared for Pr. Measured with Sr alone, in other stacks: the most negative of five caps of unknown dose (Kirsch et al., Applied Physics Letters, 2008), whose shifts were 0.25 to 0.6 V in size (Sivasubramani et al., VLSI Symposium 2007).", "limits": "There is no silicon channel, gate metal or fixed charge, and the layer was put at the interface by hand. The potentials have no explicit long-range electrostatics. PET-MAD's energies favour large dipoles more than r²SCAN's do, so it probably exaggerates differences between layers. The slab's free faces can set its gap. The melt's height is fixed by an assumed volume for each oxide, which the added thickness mostly repeats.", "note": "This is one small glass. Its step scatters from glass to glass by 0.6 to 1.2 V, depending on the layer, so only the mean of many is a prediction. A state's shares are as our DFT code divides it among the atoms, and another division would give other shares.", "caution": "Some of these results are doubtful; see the notes after them.", "zero_of_the_shifts": "The blank only adds HfO₂ to HfO₂, which should shift nothing, yet its vacuum step lies 0.26 ± 0.05 V from that of the stack with no layer, for an unknown cause. So the zero of these shifts is unsure by about that much, and those from the blank were mostly more negative than the measured ones.", "threshold_shift_of_all_cells_V": {"mean": -0.801, "standard_error": 0.067, "cells": 128, "mean_from_the_stack_with_no_layer": -0.536}, "r2SCAN": {"vacuum_step_hafnia_less_silica_eV": -1.886, "slab_gap_eV": 4.036, "highest_filled_state_shares": {"O": 0.96, "Si": 0.01, "Hf": 0.02, "Pr": 0.01, "Sr": 0.01}, "lowest_empty_state_shares": {"O": 0.39, "Si": 0.0, "Hf": 0.61, "Pr": 0.0, "Sr": 0.0}, "threshold_shift_V": 0.268, "largest_force_left_eV_per_angstrom": 0.093, "dopants": {"Pr": {"effective_coordination_number": 5.57, "oxygen_bond_angstrom": 2.403, "share_of_its_oxygens_on_Si": 0.31, "share_of_its_oxygens_on_Hf": 0.69}, "Sr": {"effective_coordination_number": 5.84, "oxygen_bond_angstrom": 2.546, "share_of_its_oxygens_on_Si": 0.58, "share_of_its_oxygens_on_Hf": 0.42}}, "Si_O_Si_bridges": 45, "oxygens_on_one_Si": 7, "O_O_bonds": 0}, "structure_from_the_learned_potentials": {"cell_angstrom": [10.5, 10.5, 29.0], "elements": "O O O O Si O Si O O O O O Si O O Si Si Si O Si Si O O O Si O Si O O Si O O O Si O O O O O Si Si O O Si O O O O O Si Si O O O O O O Si Si O Si O O O Si Si O O Si O O Si O O Hf Hf O O O O O O O O O Hf Hf O Hf O Hf Hf Hf Hf O O Hf O Hf O O O O O O O O Hf Hf O Hf Hf Hf O O O Hf O O O O O O Hf O Hf O O O O O O Hf Hf O O O Hf O O O O Hf Hf Pr Pr O O O O O Pr O O Sr Pr Pr O O O Sr Pr O", "tags": "1011000011011110101110010000111011011111000100010111010000001110010100101121121211222112121112222122121112122222112222212112111112122121111222121111111111111111111", "positions_angstrom": [[4.261, 8.643, 9.442], [8.443, 6.073, 7.679], [5.232, 6.258, 10.138], [4.811, 9.661, 11.727], [9.724, 2.888, 8.16], [2.887, 0.908, 7.865], [4.263, 3.494, 6.833], [10.034, 6.24, 5.669], [0.612, 9.267, 10.062], [2.158, 9.883, 11.991], [4.219, 4.968, 6.166], [9.448, 6.213, 10.349], [3.562, 1.802, 9.128], [6.51, 5.336, 12.256], [0.858, 6.256, 12.157], [7.697, 0.242, 5.69], [3.48, 9.183, 12.562], [8.454, 5.959, 6.046], [8.626, 2.037, 12.175], [2.455, 6.31, 11.813], [6.1, 5.011, 10.717], [3.634, 6.554, 8.028], [2.22, 6.694, 5.863], [10.364, 3.829, 11.402], [1.938, 1.7, 6.778], [7.77, 4.581, 5.456], [6.352, 8.117, 5.95], [4.83, 7.526, 5.805], [7.393, 4.779, 9.739], [5.127, 9.827, 10.132], [0.707, 8.504, 15.725], [3.028, 2.708, 6.077], [8.902, 8.777, 8.793], [8.789, 5.396, 9.102], [8.655, 2.882, 6.973], [9.252, 2.105, 9.51], [5.168, 3.698, 10.882], [2.99, 4.786, 11.973], [2.958, 2.379, 10.556], [9.746, 2.289, 11.076], [7.491, 9.409, 8.333], [9.236, 10.458, 5.246], [0.541, 7.594, 7.764], [0.612, 10.118, 11.496], [6.641, 9.567, 5.218], [3.904, 3.24, 8.425], [10.012, 4.357, 8.795], [6.684, 9.702, 9.716], [6.643, 8.289, 7.532], [3.969, 7.055, 9.487], [7.529, 5.383, 13.54], [10.083, 9.706, 12.648], [7.672, 0.173, 7.324], [9.016, 5.612, 12.86], [0.144, 10.117, 7.531], [0.609, 8.67, 5.363], [5.844, 3.1, 6.662], [0.024, 8.908, 8.612], [0.727, 7.261, 6.164], [7.322, 1.73, 5.138], [10.06, 5.407, 11.635], [3.889, 2.754, 13.111], [2.589, 6.707, 10.255], [1.306, 0.767, 5.606], [0.179, 10.134, 5.901], [3.747, 3.354, 11.62], [0.671, 2.4, 7.579], [7.152, 6.689, 14.397], [3.73, 6.478, 6.43], [7.495, 7.1, 5.404], [4.722, 0.792, 9.601], [7.357, 3.101, 6.044], [0.492, 6.872, 18.042], [2.491, 5.216, 19.435], [7.644, 7.03, 23.434], [1.065, 3.672, 19.708], [0.172, 0.288, 18.021], [8.792, 1.78, 23.862], [0.589, 1.598, 14.825], [9.118, 3.532, 22.049], [7.655, 2.008, 19.7], [0.093, 8.85, 20.106], [3.542, 5.277, 23.859], [1.144, 3.528, 21.856], [1.105, 8.78, 23.814], [1.359, 10.468, 19.634], [6.73, 10.192, 16.45], [8.793, 8.778, 23.862], [6.233, 3.55, 19.754], [6.393, 3.532, 21.849], [4.175, 8.693, 18.234], [3.84, 1.671, 18.117], [1.371, 6.932, 19.777], [7.644, 3.53, 23.435], [3.548, 8.784, 23.858], [6.352, 8.782, 23.803], [4.984, 8.782, 22.329], [8.38, 2.347, 16.722], [10.236, 8.781, 22.34], [3.547, 1.781, 23.858], [10.085, 5.806, 15.565], [3.864, 3.53, 22.041], [10.218, 3.49, 18.251], [2.66, 8.559, 19.68], [4.876, 5.084, 15.963], [3.868, 7.031, 22.049], [8.399, 9.572, 15.611], [4.983, 1.782, 22.328], [7.647, 0.029, 23.435], [1.103, 1.782, 23.817], [10.235, 1.782, 22.341], [2.397, 3.529, 23.439], [6.515, 0.236, 19.756], [2.344, 2.004, 19.371], [9.116, 7.034, 22.044], [6.347, 5.281, 23.806], [2.397, 7.03, 23.44], [6.394, 7.029, 21.847], [1.146, 7.033, 21.855], [3.134, 7.321, 17.045], [3.867, 0.033, 22.042], [2.161, 4.732, 16.824], [7.842, 7.446, 18.362], [2.402, 0.03, 23.44], [5.335, 0.244, 18.08], [6.575, 6.761, 19.643], [5.243, 5.215, 20.315], [10.475, 1.709, 20.221], [5.116, 1.7, 20.176], [1.1, 5.285, 23.807], [7.507, 4.051, 14.465], [8.79, 5.283, 23.858], [4.981, 5.28, 22.331], [3.841, 5.258, 17.7], [6.351, 1.783, 23.802], [5.58, 8.837, 19.978], [0.031, 5.336, 20.305], [1.37, 6.577, 16.104], [5.062, 6.825, 18.396], [9.12, 0.03, 22.049], [1.146, 0.03, 21.86], [6.395, 0.03, 21.849], [9.233, 1.71, 18.402], [10.231, 5.284, 22.334], [1.97, 10.48, 15.539], [4.636, 7.133, 14.836], [7.444, 4.915, 19.006], [5.329, 8.804, 16.428], [7.883, 10.395, 18.27], [6.457, 1.022, 15.077], [0.468, 1.215, 11.2], [8.916, 1.286, 14.288], [3.477, 1.962, 16.2], [2.792, 10.33, 17.945], [1.897, 3.681, 14.586], [8.608, 4.754, 16.856], [5.354, 2.984, 14.926], [3.391, 7.505, 12.469], [3.648, 9.422, 14.134], [2.486, 6.157, 14.524], [9.418, 7.885, 14.041], [9.572, 8.665, 17.651], [4.882, 3.47, 18.184]]}, "structure_after_r2SCAN": {"cell_angstrom": [10.5, 10.5, 29.0], "elements": "O O O O Si O Si O O O O O Si O O Si Si Si O Si Si O O O Si O Si O O Si O O O Si O O O O O Si Si O O Si O O O O O Si Si O O O O O O Si Si O Si O O O Si Si O O Si O O Si O O Hf Hf O O O O O O O O O Hf Hf O Hf O Hf Hf Hf Hf O O Hf O Hf O O O O O O O O Hf Hf O Hf Hf Hf O O O Hf O O O O O O Hf O Hf O O O O O O Hf Hf O O O Hf O O O O Hf Hf Pr Pr O O O O O Pr O O Sr Pr Pr O O O Sr Pr O", "tags": "1011000011011110101110010000111011011111000100010111010000001110010100101121121211222112121112222122121112122222112222212112111112122121111222121111111111111111111", "positions_angstrom": [[4.29, 8.582, 9.511], [8.443, 6.073, 7.679], [5.315, 6.198, 10.095], [4.893, 9.854, 11.677], [9.724, 2.888, 8.16], [2.887, 0.908, 7.865], [4.263, 3.494, 6.833], [10.034, 6.24, 5.669], [0.712, 9.249, 10.018], [2.238, 9.756, 12.052], [4.219, 4.968, 6.166], [9.617, 6.249, 10.268], [3.628, 1.761, 9.066], [6.482, 5.178, 12.301], [0.95, 6.208, 12.141], [7.697, 0.242, 5.69], [3.671, 9.159, 12.506], [8.454, 5.959, 6.046], [8.771, 2.097, 12.115], [2.645, 6.206, 12.089], [6.154, 4.958, 10.697], [3.634, 6.554, 8.028], [2.22, 6.694, 5.863], [10.611, 3.775, 11.265], [1.938, 1.7, 6.778], [7.77, 4.581, 5.456], [6.352, 8.117, 5.95], [4.83, 7.526, 5.805], [7.506, 4.792, 9.808], [5.166, 9.822, 10.076], [1.064, 8.264, 15.406], [3.028, 2.708, 6.077], [8.911, 8.784, 8.805], [8.84, 5.431, 9.096], [8.655, 2.882, 6.973], [9.324, 2.056, 9.49], [5.284, 3.595, 10.747], [3.084, 4.596, 11.893], [3.04, 2.236, 10.511], [9.896, 2.276, 11.015], [7.491, 9.409, 8.333], [9.236, 10.458, 5.246], [0.541, 7.594, 7.764], [0.749, 10.074, 11.441], [6.641, 9.567, 5.218], [3.904, 3.24, 8.425], [10.012, 4.357, 8.795], [6.734, 9.666, 9.734], [6.643, 8.289, 7.532], [3.973, 6.978, 9.542], [7.695, 5.242, 13.427], [10.143, 9.671, 12.529], [7.672, 0.173, 7.324], [9.089, 5.419, 12.618], [0.144, 10.117, 7.531], [0.609, 8.67, 5.363], [5.844, 3.1, 6.662], [0.024, 8.908, 8.612], [0.727, 7.261, 6.164], [7.322, 1.73, 5.138], [10.248, 5.344, 11.488], [4.084, 2.537, 12.937], [2.696, 6.572, 10.424], [1.306, 0.767, 5.606], [0.179, 10.134, 5.901], [3.879, 3.233, 11.498], [0.671, 2.4, 7.579], [7.441, 6.623, 14.213], [3.73, 6.478, 6.43], [7.495, 7.1, 5.404], [4.828, 0.75, 9.411], [7.357, 3.101, 6.044], [0.966, 6.566, 17.623], [2.933, 4.86, 18.948], [8.178, 6.683, 23.059], [1.559, 3.328, 19.332], [0.683, -0.041, 17.63], [9.326, 1.434, 23.487], [0.877, 1.425, 14.609], [9.652, 3.185, 21.674], [8.142, 1.691, 19.338], [0.577, 8.508, 19.719], [4.075, 4.93, 23.484], [1.678, 3.181, 21.481], [1.639, 8.433, 23.439], [1.851, 10.129, 19.266], [7.183, 9.922, 16.14], [9.327, 8.432, 23.487], [6.711, 3.235, 19.358], [6.926, 3.186, 21.474], [4.655, 8.353, 17.852], [4.35, 1.37, 17.811], [1.828, 6.578, 19.372], [8.178, 3.184, 23.06], [4.081, 8.437, 23.483], [6.885, 8.435, 23.428], [5.517, 8.436, 21.954], [8.818, 1.992, 16.401], [10.769, 8.434, 21.965], [4.08, 1.434, 23.483], [10.534, 5.514, 15.152], [4.397, 3.184, 21.666], [10.73, 3.136, 17.869], [3.143, 8.16, 19.285], [5.202, 4.856, 15.446], [4.402, 6.684, 21.674], [8.853, 9.298, 15.343], [5.517, 1.436, 21.953], [8.181, -0.318, 23.06], [1.636, 1.435, 23.442], [10.769, 1.435, 21.966], [2.931, 3.182, 23.064], [7.021, -0.085, 19.401], [2.84, 1.685, 19.046], [9.65, 6.687, 21.668], [6.88, 4.934, 23.431], [2.931, 6.684, 23.064], [6.928, 6.682, 21.472], [1.68, 6.686, 21.48], [3.61, 7.039, 16.559], [4.4, -0.314, 21.667], [2.575, 4.535, 16.269], [8.292, 7.08, 17.951], [2.935, -0.317, 23.065], [5.84, -0.059, 17.745], [7.024, 6.433, 19.236], [5.752, 4.878, 19.956], [10.969, 1.346, 19.849], [5.612, 1.39, 19.808], [1.633, 4.938, 23.432], [7.76, 3.956, 14.409], [9.323, 4.936, 23.483], [5.514, 4.933, 21.956], [4.266, 4.965, 17.186], [6.885, 1.436, 23.427], [6.072, 8.492, 19.598], [0.525, 4.992, 19.928], [1.761, 6.364, 15.68], [5.482, 6.469, 18.017], [9.653, -0.316, 21.674], [1.679, -0.317, 21.484], [6.928, -0.317, 21.474], [9.714, 1.372, 18.045], [10.765, 4.937, 21.959], [2.247, 10.35, 15.409], [5.067, 7.01, 14.464], [7.91, 4.58, 18.588], [5.833, 8.498, 16.105], [8.403, 10.054, 17.974], [6.869, 0.739, 14.783], [0.6, 1.176, 11.182], [9.24, 0.95, 14.009], [3.903, 1.685, 15.939], [3.299, 10.022, 17.663], [2.014, 3.464, 14.128], [9.1, 4.387, 16.514], [5.658, 2.686, 14.571], [3.801, 7.521, 12.308], [3.898, 9.33, 14.083], [2.72, 6.081, 13.861], [9.744, 7.645, 13.728], [10.021, 8.361, 17.306], [5.357, 3.195, 17.773]]}, "notes_on_the_results": {"known_limit": "Where our DFT code holds a lanthanide's 4f shell in the core, it uses pslibrary's PAW files with an added f projector. That projector was set by agreement with VASP, so a repeat in VASP isn't wholly independent. "}, "run_times": ["melt and quench of 2 cells with the learned potential PET-MAD, 64 runs (163 atoms): 2,326 to 5,967 s each on 4 vCPUs (AMD EPYC, Intel Xeon).", "r²SCAN relaxation in our DFT code, 128 runs (163 atoms): 181 to 1,067 s each on 16 vCPUs (AMD EPYC, Intel Xeon).", "HSE06 single point in our DFT code, 4 runs (163 atoms): 485 to 1,467 s each on 16 vCPUs (AMD EPYC, Intel Xeon)."]}